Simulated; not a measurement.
{"formula": "SrMgAl2", "space_group": "Cmcm", "property": "plasma frequency and Fermi velocity", "method": {"name": "r²SCAN", "program": "The DFT code and BoltzTraP2 26.3.1", "known_error": "In our tests on 28 metals, its plasma frequencies missed the measured ones by 13% in the median and were mostly too high, most of all in the magnets Fe and FeSn, at 1.7 and 2.6 times the measured."}, "notes": ["BoltzTraP2 interpolated the bands from 452 irreducible k-points. The sums over the Fermi surface are at 300 K, without spin–orbit coupling. The plasma frequency is Drude's, unscreened. All electrons are taken to have one mean free path λ, which isn't calculated. Correlations that make electrons heavier are left out."], "values": {"plasma_frequency_eV": 3.66, "rms_fermi_velocity_1e5_m_per_s": 5.75, "resistivity_times_mean_free_path_1e-16_ohm_m2": 22.1, "lowest_plasma_frequency_eV": 3.45, "highest_plasma_frequency_eV": 3.81, "resistivity_times_mean_free_path_along_best_axis_1e-16_ohm_m2": 21.1, "resistivity_times_mean_free_path_along_worst_axis_1e-16_ohm_m2": 23.8}, "structure": {"cell": {"a": 5.019, "b": 11.276, "c": 7.071}, "sites": [["Sr", "4c", 0, 0.1006, 0.25], ["Mg", "4c", 0, 0.7964, 0.25], ["Al", "8f", 0, 0.3885, 0.0622]], "relaxed_in": "r²SCAN", "starting_structure": "a calculated one from the Alexandria database"}, "ground_state": {"method": "r²SCAN", "program": "dft", "energy_above_hull_meV_per_atom": 74, "magnetic_order": "none"}, "notes_on_the_results": {"notes": ["The plasma frequency is 3.81 eV along c, 3.73 along b and 3.45 along a, with a root mean square of 3.66. On their own k-mesh, these sums have 0.39 states per eV and atom at the Fermi level.", "The resistivity times λ is 21.1 × 10⁻¹⁶ Ω m² along c, 21.5 along b and 23.8 along a, with a harmonic mean of 22.1."]}, "run_times": {"this_property": ["r²SCAN single point with band energies (8 atoms, 240 k-points, bands at 83 k-points): 15 s on 4 vCPUs (AMD EPYC).", "r²SCAN single point with band energies, 4 runs (8 atoms, 240 k-points): from 8 s (bands at 192 k-points) to 13 s (bands at 320 k-points) on 16 vCPUs (AMD EPYC), summing to 44 s.", "BoltzTraP2, band interpolation and Boltzmann transport, 3 runs (8 atoms, 4 bands): from 4 s (83 irreducible k-points) to 5 s (452 irreducible k-points) on 4 vCPUs (AMD EPYC), summing to 13 s.", "Together these used 14 vCPU-minutes."]}}